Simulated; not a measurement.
{"formula": "CrSb2", "space_group": "Pnnm", "property": "sound speeds, the Debye temperature, and rough estimates of the thermal conductivity", "method": {"name": "Christoffel's equation for sound, starting from the crystal as relaxed in vdW-DF-cx", "program": "VASP 6.6.1", "run_in": "vdW-DF-cx", "by_quantity": ["Debye temperature, longitudinal speed of sound, transverse speed of sound: vdW-DF-cx, from the elastic constants"], "in_general": "The elastic constants, from strained cells in the ground state's own method, give the speeds and the Debye temperature. Cahill's model gives the conductivity of a glass, and Slack's formula a rough one for the crystal, with no scattering calculated and the anharmonicity guessed from Poisson's ratio. In our test on 51 measured crystals, with r²SCAN's elastic constants, Slack's was typically off by a factor of 2.6, either way. The ground state's own program gives the stresses. Our own scripts fit the elastic constants to them, and apply the published formulas."}, "values": {"longitudinal_sound_speed_of_a_polycrystal_in_km/s": 4.43, "shear_sound_speed_of_a_polycrystal_in_km/s": 2.6, "Debye_mean_of_the_sound_speeds_in_km/s": 2.86, "highest_sound_speed_in_any_direction_in_km/s": 4.95, "lowest_sound_speed_in_any_direction_in_km/s": 2.01, "acoustic_impedance_of_a_polycrystal_in_MRayl": 32.6, "Debye_temperature_from_the_elastic_constants_in_K": 302, "least_lattice_thermal_conductivity_at_300_K_by_Cahill's_model_in_W/(m_K)": 0.64, "lattice_thermal_conductivity_at_300_K_by_Slack's_formula_in_W/(m_K)": null}, "structure": {"cell": {"a": 5.983, "b": 6.826, "c": 3.265}, "sites": [["Cr", "2a", 0, 0, 0], ["Sb", "4g", 0.1825, 0.3619, 0]], "relaxed_in": "vdW-DF-cx", "starting_structure": "a measured one from the Crystallography Open Database"}, "notes_on_the_results": {"notes": ["Sound, from the elastic constants by VASP's vdW-DF-cx: in a polycrystal 4.43 km/s lengthwise and 2.60 in shear, from a bulk modulus of 78.3 GPa, a shear modulus of 49.8 GPa and a density of 7.36 g/cm³. Its acoustic impedance is 32.6 MRayl.", "The three waves' speeds in km/s are 4.48, 3.13 and 2.79 along a; 4.73, 3.13 and 2.01 along b; 4.21, 2.79 and 2.01 along c. Over all directions they range from 2.01 to 4.95.", "Debye temperature: 302 K, from a mean speed of 2.86 km/s, which is over the single crystal's directions and weights the slowest waves most.", "Cahill's model gives 0.64 W/(m K) at 300 K for the conductivity that its lattice would have as a glass, which is roughly the least that it could have.", "In vdW-DF-cx it is a metal, whose electrons carry and scatter heat, so Slack's estimate is left out."]}, "run_times": {"this_calculation": ["The learned potential PET-OMat, finite-difference Hessian to precondition DFT's relaxation, 9 runs (12 atoms): 8 to 9 s each on 4 vCPUs (Intel Xeon), summing to 78 s.", "VASP, vdW-DF-cx relaxation in a fixed cell for the elastic constants, 9 runs (12 atoms, 504 k-points, spin-polarised): from 43 min (3 steps) to 5.0 h (5 steps) on 16 vCPUs, summing to 20 h.", "Together these used 319 vCPU-hours."]}}